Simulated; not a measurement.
{"formula": "Pt2Se3", "space_group": "R-3m", "property": "surface energy and work function", "of": {"face": "(0 0 0 1)", "termination": "Se, with Pt at 1.29 Å, Se at 2.58 Å and Se at 5.12 Å beneath it as cut"}, "method": {"name": "r²SCAN+rVV10 on a slab", "program": "dft", "known_error": "In our r²SCAN tests, work functions were 0.2 eV too low on average and up to 0.7 (37 faces of 16 crystals), and five elements' mean surface energies within 21% of measurement; compounds' are untested."}, "notes": ["The surface stress is rough: in our test on one face of a metal, it went from 0.8 to 1.9 N/m with the mesh and the thickness.", "Layers, chains or molecules can stay where the learned potential left them, with forces under the limit, so the outer atoms' moves are unsure.", "The cut breaks no bond between nearest neighbours.", "The slab is bare and stoichiometric. A learned potential (PET-OMat) chose its cut and starting positions, from which r²SCAN+rVV10 relaxed it. A reconstruction may have been missed, and no other thickness was tried.", "The values leave out spin–orbit coupling."], "values": {"surface_energy_J_per_m2": 0.22, "cleavage_energy_meV_per_A2": 27.8, "work_function_eV": 5.18, "tensile_surface_stress_averaged_over_directions_N_per_m": 0.7, "outer_atoms_move_out_from_slab_middle_A": {"Se": 0.03}}, "structure": {"cell": {"a": 3.74, "c": 50.134}, "sites": [["Pt", "6c", 0, 0, 0.0517], ["Pt", "6c", 0, 0, 0.1508], ["Se", "6c", 0, 0, 0.2558], ["Se", "6c", 0, 0, 0.3594], ["Se", "6c", 0, 0, 0.4615]], "relaxed_in": "r²SCAN+rVV10", "starting_structure": "a calculated one, made by putting other elements into a structure from the Materials Project or the Crystallography Open Database and relaxing it with the learned potential PET-OMat", "slab": {"atoms": 10, "thickness_A": 16.7, "surface_cell": {"a": 3.74, "b": 3.74, "gamma": 120.0}}}, "ground_state": {"method": "r²SCAN+rVV10", "program": "dft", "energy_above_hull_meV_per_atom": 16, "magnetic_order": "none"}, "run_times": {"this_property": ["The learned potential PET-OMat, first guess at the structure, which DFT may not use (10 atoms): 9 s on 4 vCPUs (AMD EPYC).", "The learned potential PET-OMat, screening and relaxations of candidate slabs (at most 112 atoms, 14 faces): 3.4 min on 16 vCPUs (Intel Xeon).", "r²SCAN+rVV10 relaxation in a fixed cell (10 atoms, 100 k-points, cell with vacuum, 4 steps): 26 s on 4 vCPUs (Intel Xeon Platinum 8259CL).", "r²SCAN+rVV10 single point, 2 runs (10 atoms): 36 s (225 k-points, cell with vacuum) and 2.0 min (900 k-points) on 4 vCPUs (Intel Xeon).", "Together these used 67 vCPU-minutes."]}}